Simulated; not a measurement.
{"formula": "MgFeRh", "space_group": "P4/nmm", "property": "magnetic moments under pressure", "method": {"name": "r²SCAN, from cells of slightly less and more volume with the shape and atoms relaxed, at 0 K", "program": "dft", "known_error": "In our tests of r²SCAN on three strongly magnetic metals, the net moment's fall with pressure was within 12% of the measured one in two of them, but three times too small in YFe₂, and in 29 crystals whose d ln m/d ln V was 1 or more, another meta-GGA found no magnetic order in half, and typically differed by a factor of two in the rest."}, "notes": ["The remaining notes are on the crystal's structure and ground state.", "r²SCAN puts the magnetic metals Cr, Fe and Co too low in energy beside many of their compounds, so one that has been made can seem unstable, most of all where that element is among its competing phases.", "r²SCAN can give a metal moments that are too large, or that the real one lacks, and can choose the wrong order."], "structure": {"origin_choice": 2, "cell": {"a": 3.008, "c": 9.961}, "sites": [["Mg", "2c", 0.25, 0.25, 0.121], ["Fe", "2c", 0.25, 0.25, 0.426], ["Rh", "2c", 0.25, 0.25, 0.7151]], "relaxed_in": "r²SCAN", "starting_structure": "a calculated one from the Open Quantum Materials Database"}, "values": {"log_moment_slope_with_log_volume": 0.3, "hydrostatic_bulk_modulus_GPa": 86.5}, "ground_state": {"method": "r²SCAN", "program": "dft", "energy_above_hull_meV_per_atom": 39, "magnetic_order": "ferromagnetic"}, "notes_on_the_results": {"notes": ["With 2% less and more volume (steps of 0.02 in ln V), and the shape and atoms relaxed, in the same magnetic order, the pressure changes by +1.85 and −1.61 GPa, which is a bulk modulus of 86.5 GPa. Each 1% of volume changes a by 0.16% and c by 0.69%.", "The integral of the spin density's size, which is 1.37 μB per atom, changes by −0.55% when squeezed and by +0.66% when stretched, so d ln m/d ln V is 0.30. The net moment changes by −0.026 and +0.027 μB per formula unit."]}, "run_times": {"this_property": ["r²SCAN relaxation in a fixed cell, 5 runs (6 atoms, 972 k-points, spin-polarised): from 17 s to 33 s (both of those: 4 steps) on 16 vCPUs (Intel Xeon), summing to 1.9 min."]}}